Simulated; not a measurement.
{"formula": "Sr2GeSb2", "space_group": "P2_1/c", "property": "relaxed structure and formation energy", "method": {"name": "r²SCAN+rVV10", "program": "dft"}, "notes": ["The values with spin–orbit coupling rest on a further run, with no atom moved. All the others leave it out.", "The hull is built from a list of measured and predicted phases of these elements, in the same method. Most of those were relaxed by a learned potential and then loosely by DFT, which in a few left the potential's cell as it was.", "A label such as Sr1 counts that element's sites, in the structure's order.", "Our list of phases has no other structure of this formula, so none was compared."], "caution": "Some of these results are doubtful; see the notes after them.", "structure": {"cell": {"a": 8.881, "b": 9.68, "c": 7.779, "beta": 105.75}, "sites": [["Sr", "4e", -0.0115, 0.1348, 0.2439], ["Sr", "4e", 0.4838, 0.6622, 0.1116], ["Ge", "4e", 0.3661, 0.0411, 0.9813], ["Sb", "4e", 0.2356, 0.6045, 0.6838], ["Sb", "4e", 0.243, 0.1142, 0.6519]], "relaxed_in": "r²SCAN+rVV10", "before_relaxation": {"source": "a guess, made by putting other elements into a known structure and scaling its cell", "space_group": "P2_1/c", "cell": {"a": 8.856, "b": 9.821, "c": 7.755, "beta": 106.11}, "sites": [["Sr", "4e", 0.0034, 0.1398, 0.2574], ["Sr", "4e", 0.4808, 0.6635, 0.1026], ["Ge", "4e", 0.3614, 0.0317, 0.976], ["Sb", "4e", 0.237, 0.599, 0.6622], ["Sb", "4e", 0.2447, 0.0993, 0.6702]]}}, "values": {"formation_energy_eV_per_atom": -0.893, "energy_above_hull_meV_per_atom": 36, "cohesive_energy_eV_per_atom": 3.6, "band_gap_eV": 0.48, "gap_is_direct": false, "least_direct_gap_eV": 0.89, "density_g_per_cm3": 5.07, "volume_Å3_per_atom": 32.18, "magnetic_order": "none", "formation_energy_with_spin_orbit_eV_per_atom": -0.895, "band_gap_with_spin_orbit_eV": 0.42, "least_direct_gap_with_spin_orbit_eV": 0.83, "dimensions_of_bonding": 3, "is_polar": false, "nearest_neighbours_Å": {"Ge–Ge": 2.45, "Ge–Sb": 2.6, "Sr–Ge": 3.3, "Sr–Sb": 3.31}, "neighbours": {"Sr1": "6 Sb at 3.31 to 3.52 Å and 1 Ge at 3.59 Å", "Sr2": "2 Ge at 3.30 and 3.33 Å, 6 Sb at 3.31 to 3.64 Å and 1 Sr at 3.64 Å [2 more Ge at 3.85 to 3.87 Å]", "Ge": "1 Ge at 2.45 Å, 2 Sb at 2.60 and 2.61 Å and 3 Sr (1 at 3.30, 1 at 3.33 and 1 at 3.59 Å) [2 more Sr at 3.85 to 3.87 Å]", "Sb1": "1 Ge at 2.61 Å and 6 Sr at 3.31 to 3.64 Å", "Sb2": "1 Ge at 2.60 Å and 6 Sr at 3.37 to 3.61 Å"}, "lowest_mixture_of_other_formulas": [{"formula": "SrSb", "space_group": "P-62m", "share_of_atoms": 0.8, "formation_energy_eV_per_atom": -1.161, "structure_is_by_analogy": true}, {"formula": "Ge", "share_of_atoms": 0.2}], "energy_above_that_mixture_meV_per_atom": 36}, "notes_on_the_results": {"notes": ["DFT reaches this structure both by itself and after a learned potential has taken the relaxation's first steps. No distortion of lower symmetry was looked for, except any that an order of spins or orbitals brings, so the crystal may be unstable against one.", "With a gap as narrow as this crystal's, r²SCAN+rVV10 can put the wrong valley lowest, as it does in Ge.", "The formation energy is relative to fcc Sr (ferromagnetic in r²SCAN+rVV10, unlike the real metal; the moments lower that metal by about 8 meV per Sr atom), diamond Ge and rhombohedral Sb.", "No moments survive from a start with parallel spins.", "The band gap is indirect, from Γ to a point near k = (0.21, 0, 0.4). The least direct gap lies at Γ. Here k is in the reciprocal axes of the conventional cell.", "In r²SCAN+rVV10, a gap as narrow as this crystal's is often half the real one, or less."], "on_the_method": {"known_error": "On compounds with a large volume per atom in our tests, it missed measured formation enthalpies by 0.06 eV per atom and volumes by 1.7% on average. Its competing phases and elements may have used any of our builds. Put on one zero, their energies agreed within 0.13 meV per atom in nine of ten, but about one magnetic run in fifty ended in another state."}}, "run_times": {"relaxation_and_ground_state": ["The learned potential PET-MAD, first guess at the structure, which DFT may not use (20 atoms): 10 s on 4 vCPUs (Intel Xeon).", "r²SCAN+rVV10 single point, 3 runs (20 atoms): from 11 s to 13 s (both of those: 16 k-points, spin-polarised) on 16 vCPUs (AMD EPYC), summing to 35 s.", "r²SCAN+rVV10 single point (20 atoms, 24 k-points): 29 s on 4 vCPUs (AMD EPYC).", "r²SCAN+rVV10 relaxation, 2 runs (20 atoms, 7 steps): 11 s (16 k-points) and 21 s (36 k-points) on 16 vCPUs.", "r²SCAN+rVV10 single point with band energies, 3 runs (20 atoms, 36 k-points): from 17 s (bands at 22 k-points) to 38 s (bands at 99 k-points) on 16 vCPUs, summing to 75 s.", "r²SCAN+rVV10+SOC single point with band energies (20 atoms, 24 k-points, bands at 15 k-points): 36 s on 16 vCPUs (AMD EPYC).", "Together these used 50 vCPU-minutes."]}}